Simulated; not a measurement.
{"material": "Hf0.5Zr0.5O2 with Y on 6.25% of the cation sites and compensating vacancies on 1.56% of the O sites, as a (111) film at +1% biaxial strain", "series": ["Hf0.5Zr0.5O2 with 2 X on cation sites and 1 anion vacancy, in a cell of 32 formula units, as a (111) film at +1% strain: the element X changes", "Hf0.5Zr0.5O2 with 2 Y on cation sites and 1 anion vacancy, in a cell of 32 formula units, as a (111) film: the strain changes", "Fluorite oxides with 2 Y on cation sites and 1 anion vacancy, in a cell of 32 formula units, as a (111) film at +1% strain: the host changes"], "method": "Plane-wave PAW DFT in our DFT code, with static nuclei, in a neutral periodic cell of 32 formula units, Hf15Zr15Y2O63. Structures were searched with the learned potential PET-MAD, which also proposed the steps, and relaxed on r²SCAN+rVV10's forces at the k-point (¼, ¼, ¼). Values in r²SCAN, PBEsol and LDA are each relaxed again in that functional, on its own lattice, and HSE06's are single points on the r²SCAN+rVV10 structures. Energies, gaps and charges are taken on four k-points that include Γ, after a search for lower electronic states, which also tries spin in the main method, and in the others if the gap is narrow. A gap is between the last filled and the first empty level there, a defect's included. The smooth cutoff is centred at 570 eV, or 510 eV in HSE06. The film is a bulk cell with no surfaces, whose plane is held at this strain from the same composition's stress-free polar phase (positive is tensile). It can stretch and shear out of that plane. The polar phase's long axis is a, its polar and spacer layers alternate along b, and its polar axis is c. Space groups are those of the pure oxides. The starting state was tested for a plateau by relaxing its atoms further, towards 0.001 eV/Å, and then its cell if they moved, and any fall of over 0.5 meV per formula unit was kept. The reversed states and any minimum on a route weren't tested so. The cations are in one fixed quasi-random arrangement. Coordinations are Hoppe's effective ones, with their weighted bond lengths. The dopants' and vacancies' sites aren't searched again in the reversed state, so it can differ in energy. Uniform reversal is a climbing elastic band on which the rows of anions along c are held in step, as is the ions' net shift along a and b. The atoms are otherwise free. A barrier is its top over the starting state. That top wasn't tested for a second unstable direction, so a lower way may lie beside it. The polarisation is half the charge that a reversal moves along c, by Berry phases. Those phases, and the images' and the reversed state's energies, are at (¼, ¼, ¼). The steepest slope is the field along c at which the band's own path would run downhill throughout. Nothing is relaxed in a field, so it only estimates the intrinsic coercive field. Real films switch by nuclei and moving walls, at lower fields. The free path holds no atoms, and its barrier depends on the cell's size. It was searched with PET-MAD, on which its way between the saddles rests. The other methods have only the saddle that is highest in the main one.", "known_errors": ["The checks against measurements give mean differences, for r²SCAN+rVV10 unless another method is named. Our marks were set beforehand. A value's is in brackets, and changes between compositions or stresses have to be within 50% of their size, with 80% going the right way.", "The polarisation by the tetragonal route, against spontaneous ones inferred from Y-doped HfO2 films: 12% off on 3 values (mark 20%). This met our marks.", "That polarisation, against √3 times the remanent one of (111) HfO2 films with Ce, Y or Zr: 2.1 times as large on 5 values (mark 20%); the changes are 46% off; 2 of 2 go the right way. This missed our marks. A remanent value counts only the part of a film that is polar and switches.", "The steepest slope of a uniform reversal's energy against its polarisation, on the route where it's least, against the coercive fields along c of (111) HfO2 films with Ce, Y or Zr: 7.7 times as large on 5 values (mark 50%). This missed our marks. Films switch by nuclei and moving walls.", "Barriers have no measured values. Other dopants weren't checked, nor the effects of vacancies or strain.", "VASP's r²SCAN+rVV10 differs by 4% on 22 barriers (of 74 meV per formula unit on average).", "In undoped crystals, on 24 barriers (of 106 meV per formula unit on average), the differences from the RPA are 5% for r²SCAN+rVV10, 7% for r²SCAN, 5% for PBEsol, 9% for LDA and 12% for HSE06.", "The free path is searched twice, the second time harder, and the lower sound one is kept. ", "Our DFT code warns that the Berry phases' mesh is coarse, but 2×2×4 k-points changed 15 polarisations by 0.3% at most.", "Another quasi-random arrangement of the dopants changed 48 uniform barriers by 11% on average, and 37 meV per formula unit at most."], "starting_state": {"r²SCAN+rVV10": {"a_b_c_A": [5.279, 5.077, 5.112], "angles_deg": [90.7, 90.7, 90.7], "volume_per_cation_site_A3": 34.25, "by_element": {"Y": {"coordination": 6.4, "bond_A": 2.266, "bader_charge_e": 2.24}, "Hf": {"coordination": 6.7, "bond_A": 2.137, "bader_charge_e": 2.73}, "Zr": {"coordination": 6.6, "bond_A": 2.147, "bader_charge_e": 2.69}, "O": {"coordination": 3.4, "bond_A": 2.146, "bader_charge_e": -1.36}}, "mean_anion_shifts_from_fluorite_A": {"tetragonal_along_a": 0.347, "polar_along_c": 0.263, "antipolar_along_c": 0.26}, "mean_stress_in_the_plane_GPa": 3.6}, "gap_eV": {"r²SCAN+rVV10": 3.81, "HSE06": 4.92}}, "uniform_reversal": {"by the tetragonal structure": {"motion": "The threefold oxygens go back through their fluorite sites, and the same layers end polar.", "barrier_meV_per_formula_unit": {"r²SCAN+rVV10": 43.5, "r²SCAN": 43.4, "PBEsol": 41.6, "LDA": 38.9, "HSE06": 43.4}, "polarisation_uC_per_cm2": {"r²SCAN+rVV10": 46.6, "r²SCAN": 44.7, "PBEsol": 47.2, "LDA": 49.2}, "steepest_slope_as_a_field_there_and_back_MV_per_cm": {"r²SCAN+rVV10": [10.4, 8.4], "r²SCAN": [10.3, 8.4], "PBEsol": [10.7, 8.4], "LDA": [9.8, 8.1]}, "reversed_state's_energy_meV_per_formula_unit": {"r²SCAN+rVV10": 14.0, "r²SCAN": 13.6, "PBEsol": 12.6, "LDA": 12.4}, "r²SCAN+rVV10": {"tetragonal_minimum": "yes", "polarisation_normal_to_the_film_uC_per_cm2": 26.8, "anions'_mean_travel_against_the_cations_A": 0.517, "effective_charge_of_an_anion_over_that_travel_e": -1.96, "images": {"charge_switched_uC_per_cm2": [0.0, 5.9, 12.1, 19.0, 25.6, 35.6, 43.7, 52.3, 60.0, 66.7, 77.6, 86.3, 93.2], "energy_meV_per_formula_unit": [0.0, 6.3, 19.8, 31.0, 34.4, 29.6, 24.7, 30.7, 39.7, 43.3, 35.5, 20.5, 14.0], "largest_force_left_eV_per_A": 0.04}}, "top": {"r²SCAN+rVV10": {"a_b_c_A": [5.251, 5.095, 5.092], "angles_deg": [90.7, 91.3, 90.8], "volume_per_cation_site_A3": 34.04, "by_element": {"Y": {"coordination": 6.8, "bond_A": 2.271, "bader_charge_e": 2.25}, "Hf": {"coordination": 6.2, "bond_A": 2.121, "bader_charge_e": 2.73}, "Zr": {"coordination": 6.4, "bond_A": 2.144, "bader_charge_e": 2.69}, "O": {"coordination": 3.2, "bond_A": 2.139, "bader_charge_e": -1.36}}, "mean_anion_shifts_from_fluorite_A": {"tetragonal_along_a": 0.292, "polar_along_c": -0.1, "antipolar_along_c": -0.086}, "mean_stress_in_the_plane_GPa": 1.5}, "gap_eV": {"r²SCAN+rVV10": 4.19, "HSE06": 5.3}}}, "with the layers changing roles": {"motion": "The spacer layers turn polar as the polar ones turn into spacers. Halfway is the Pbcn structure, or the tetragonal one where the antipolar shift vanishes.", "barrier_meV_per_formula_unit": {"r²SCAN+rVV10": 40.6, "r²SCAN": 39.4, "PBEsol": 38.2, "LDA": 36.1, "HSE06": 39.3}, "polarisation_uC_per_cm2": {"r²SCAN+rVV10": 46.0, "r²SCAN": 44.0, "PBEsol": 46.5, "LDA": 48.7}, "steepest_slope_as_a_field_there_and_back_MV_per_cm": {"r²SCAN+rVV10": [9.6, 7.8], "r²SCAN": [9.3, 7.4], "PBEsol": [9.2, 7.2], "LDA": [8.8, 6.5]}, "reversed_state's_energy_meV_per_formula_unit": {"r²SCAN+rVV10": 13.8, "r²SCAN": 12.1, "PBEsol": 13.5, "LDA": 15.6}, "antipolar_shift_near_halfway_A": {"r²SCAN+rVV10": 0.04, "r²SCAN": 0.04, "PBEsol": 0.03, "LDA": 0.04}, "r²SCAN+rVV10": {"polarisation_normal_to_the_film_uC_per_cm2": 26.4, "anions'_mean_travel_against_the_cations_A": 0.51, "effective_charge_of_an_anion_over_that_travel_e": -1.96, "images": {"charge_switched_uC_per_cm2": [0.0, 6.3, 12.9, 20.1, 29.9, 46.5, 64.1, 65.5, 67.5, 72.5, 79.3, 85.8, 91.9], "energy_meV_per_formula_unit": [0.0, 5.6, 18.5, 31.1, 36.9, 33.3, 40.5, 40.6, 40.4, 37.7, 30.2, 19.4, 13.8], "largest_force_left_eV_per_A": 0.08}}, "top": {"r²SCAN+rVV10": {"a_b_c_A": [5.235, 5.108, 5.094], "angles_deg": [90.5, 91.4, 90.9], "volume_per_cation_site_A3": 34.03, "by_element": {"Y": {"coordination": 6.7, "bond_A": 2.273, "bader_charge_e": 2.25}, "Hf": {"coordination": 6.3, "bond_A": 2.124, "bader_charge_e": 2.73}, "Zr": {"coordination": 6.4, "bond_A": 2.143, "bader_charge_e": 2.69}, "O": {"coordination": 3.2, "bond_A": 2.14, "bader_charge_e": -1.36}}, "mean_anion_shifts_from_fluorite_A": {"tetragonal_along_a": 0.289, "polar_along_c": -0.093, "antipolar_along_c": 0.1}, "mean_stress_in_the_plane_GPa": 1.3}, "gap_eV": {"r²SCAN+rVV10": 4.11, "HSE06": 5.23}}}, "across the cation planes": {"motion": "The threefold oxygens go on through a plane of cations, by the Pbcm structure. That moves charge the opposite way to the other two routes.", "barrier_meV_per_formula_unit": {"r²SCAN+rVV10": 154.1, "r²SCAN": 164.2, "PBEsol": 154.8, "LDA": 155.4, "HSE06": 181.3}, "polarisation_uC_per_cm2": {"r²SCAN+rVV10": 67.8, "r²SCAN": 69.1, "PBEsol": 67.6, "LDA": 67.5}, "steepest_slope_as_a_field_there_and_back_MV_per_cm": {"r²SCAN+rVV10": [18.5, 17.1], "r²SCAN": [18.6, 17.6], "PBEsol": [18.5, 17.4], "LDA": [19.6, 18.3]}, "reversed_state's_energy_meV_per_formula_unit": {"r²SCAN+rVV10": 0.6, "r²SCAN": 0.5, "PBEsol": 0.0, "LDA": -0.2}, "r²SCAN+rVV10": {"polarisation_normal_to_the_film_uC_per_cm2": 39.0, "anions'_mean_travel_against_the_cations_A": 0.729, "effective_charge_of_an_anion_over_that_travel_e": -2.02, "images": {"charge_switched_uC_per_cm2": [0.0, 7.6, 18.0, 31.2, 47.7, 65.9, 85.6, 102.7, 116.8, 127.8, 135.6], "energy_meV_per_formula_unit": [0.0, 8.4, 41.5, 91.6, 135.6, 153.8, 135.9, 93.3, 43.4, 9.9, 0.6], "largest_force_left_eV_per_A": 0.07}}, "top": {"r²SCAN+rVV10": {"a_b_c_A": [5.324, 5.021, 5.049], "angles_deg": [92.0, 90.9, 90.8], "volume_per_cation_site_A3": 33.71, "by_element": {"Y": {"coordination": 6.1, "bond_A": 2.277, "bader_charge_e": 2.24}, "Hf": {"coordination": 6.2, "bond_A": 2.12, "bader_charge_e": 2.71}, "Zr": {"coordination": 6.0, "bond_A": 2.131, "bader_charge_e": 2.67}, "O": {"coordination": 3.1, "bond_A": 2.119, "bader_charge_e": -1.35}}, "mean_anion_shifts_from_fluorite_A": {"tetragonal_along_a": 0.348, "polar_along_c": 0.61, "antipolar_along_c": 0.609}, "mean_stress_in_the_plane_GPa": 4.5}, "gap_eV": {"r²SCAN+rVV10": 3.91, "HSE06": 4.93}}}}, "easiest_uniform_route": {"r²SCAN+rVV10": "with the layers changing roles", "r²SCAN": "with the layers changing roles", "PBEsol": "with the layers changing roles", "LDA": "with the layers changing roles", "HSE06": "with the layers changing roles"}, "lowest_free_path_found": {"search": "PET-MAD relaxed 14 paths, towards 3 reversed states. The one that was kept, by its r²SCAN+rVV10 top, began as the route with the layers changing roles, taken as a moving front. It has 2 high summits in PET-MAD, of which r²SCAN+rVV10 refined 2.", "barrier_meV_per_formula_unit": {"r²SCAN+rVV10": 33.5, "r²SCAN": 32.4, "PBEsol": 31.1, "LDA": 28.4, "HSE06": 32.2}, "r²SCAN+rVV10": {"barrier_eV_per_cell": 1.07, "barrier_over_the_lowest_uniform_one": 0.83, "rows_of_oxygen_at_the_top": {"under a fifth of the way": 1, "on their way": 7, "over four fifths of the way": 8}}, "top": {"r²SCAN+rVV10": {"a_b_c_A": [5.23, 5.108, 5.095], "angles_deg": [90.5, 91.5, 90.9], "volume_per_cation_site_A3": 34.01, "by_element": {"Y": {"coordination": 6.8, "bond_A": 2.283, "bader_charge_e": 2.25}, "Hf": {"coordination": 6.3, "bond_A": 2.123, "bader_charge_e": 2.73}, "Zr": {"coordination": 6.4, "bond_A": 2.143, "bader_charge_e": 2.69}, "O": {"coordination": 3.3, "bond_A": 2.14, "bader_charge_e": -1.36}}, "mean_anion_shifts_from_fluorite_A": {"tetragonal_along_a": 0.292, "polar_along_c": -0.096, "antipolar_along_c": 0.111}, "mean_stress_in_the_plane_GPa": 1.0}, "gap_eV": {"r²SCAN+rVV10": 4.21, "HSE06": 5.33}}}, "changes": {"from": "Hf0.5Zr0.5O2 with Y on 6.25% of the cation sites and compensating vacancies on 1.56% of the O sites, as a (111) film at 0% biaxial strain", "the barrier to uniform reversal by the tetragonal structure, in meV per formula unit": {"r²SCAN+rVV10": -5.0, "r²SCAN": -4.9, "PBEsol": -4.3, "LDA": -3.5, "HSE06": -3.5, "methods_agree_on_the_sign": "yes"}, "the barrier to uniform reversal with the layers changing roles, in meV per formula unit": {"r²SCAN+rVV10": -7.5, "r²SCAN": -8.0, "PBEsol": -7.5, "LDA": -6.4, "HSE06": -6.5, "methods_agree_on_the_sign": "yes"}, "the barrier to uniform reversal across the cation planes, in meV per formula unit": {"r²SCAN+rVV10": 5.5, "r²SCAN": 5.0, "PBEsol": 4.8, "LDA": 5.9, "HSE06": 4.9, "methods_agree_on_the_sign": "yes"}, "the barrier on the lowest free path found, in meV per formula unit": {"r²SCAN+rVV10": -8.4, "r²SCAN": -9.0, "PBEsol": -8.4, "LDA": -7.8, "HSE06": -7.9, "methods_agree_on_the_sign": "yes"}, "the polarisation that reverses by the tetragonal structure, in μC/cm²": {"r²SCAN+rVV10": -2.2, "r²SCAN": -2.4, "PBEsol": -2.2, "LDA": -2.1, "methods_agree_on_the_sign": "yes"}, "the polarisation that reverses across the cation planes, in μC/cm²": {"r²SCAN+rVV10": 1.3, "r²SCAN": 1.4, "PBEsol": 1.2, "LDA": 1.1, "methods_agree_on_the_sign": "yes"}}, "r²SCAN+rVV10_structure_at_the_top_with_the_layers_changing_roles": {"cell_A": [[10.469, 0.003, -0.098], [-0.161, 10.214, -0.098], [-0.161, 0.003, 10.186]], "fractional_positions": {"Y": "0.9996 0.9942 0.0249; 0.2404 0.5028 0.2761", "Hf": "0.0093 0.9979 0.5258; 0.9968 0.2563 0.7741; 0.0135 0.4926 0.5239; 0.9878 0.7543 0.2781; 0.2614 0.2513 0.5218; 0.2612 0.7517 0.5237; 0.5026 0.2489 0.2802; 0.4920 0.2627 0.7837; 0.5087 0.5219 0.0125; 0.5101 0.4979 0.5240; 0.4940 0.7595 0.2783; 0.7464 0.9872 0.7734; 0.7596 0.2421 0.0118; 0.7597 0.2488 0.5231; 0.7605 0.7458 0.0118", "Zr": "0.9915 0.2526 0.2774; 0.0037 0.5030 0.0198; 0.9967 0.7506 0.7692; 0.2384 0.9932 0.2809; 0.2450 0.9911 0.7732; 0.2352 0.2327 0.0069; 0.2450 0.4978 0.7763; 0.2523 0.7552 0.0285; 0.5005 0.0150 0.0259; 0.5121 0.0015 0.5283; 0.4920 0.7629 0.7783; 0.7426 0.0005 0.2690; 0.7344 0.4990 0.2689; 0.7468 0.4905 0.7698; 0.7570 0.7497 0.5183", "O": "0.1553 0.1120 0.1381; 0.0879 0.1106 0.3807; 0.1716 0.1095 0.6258; 0.1062 0.1250 0.8815; 0.1017 0.3619 0.1418; 0.1415 0.3625 0.4063; 0.1069 0.3675 0.6509; 0.1416 0.3727 0.8949; 0.1550 0.6095 0.1143; 0.0860 0.6155 0.3820; 0.1678 0.6122 0.6280; 0.0941 0.6113 0.8719; 0.1054 0.8563 0.1554; 0.1453 0.8685 0.4053; 0.1045 0.8691 0.6487; 0.1450 0.8670 0.8948; 0.3992 0.1697 0.1235; 0.3440 0.1398 0.3793; 0.4228 0.1430 0.6316; 0.3503 0.1337 0.8774; 0.3983 0.3827 0.3880; 0.3569 0.3841 0.6483; 0.3883 0.3836 0.9130; 0.4034 0.6356 0.1334; 0.3450 0.6529 0.3820; 0.4189 0.6385 0.6297; 0.3516 0.6369 0.8839; 0.3490 0.8919 0.1478; 0.3976 0.8893 0.3993; 0.3569 0.8818 0.6505; 0.3935 0.8865 0.9006; 0.6455 0.1377 0.1396; 0.5955 0.1124 0.3849; 0.6747 0.1044 0.6273; 0.6007 0.1272 0.8836; 0.5584 0.3970 0.1566; 0.6488 0.3651 0.3950; 0.6037 0.3611 0.6456; 0.6411 0.3782 0.9005; 0.6541 0.6292 0.1300; 0.5868 0.6145 0.3806; 0.6688 0.6019 0.6223; 0.6058 0.6288 0.8771; 0.5893 0.8909 0.1527; 0.6472 0.8670 0.3939; 0.6065 0.8637 0.6477; 0.6416 0.8787 0.9033; 0.8919 0.1390 0.1376; 0.8411 0.1380 0.3835; 0.9213 0.1407 0.6275; 0.8505 0.1238 0.8801; 0.8334 0.3838 0.1421; 0.8953 0.3855 0.3970; 0.8582 0.3791 0.6492; 0.8930 0.3674 0.8991; 0.9083 0.6381 0.1280; 0.8337 0.6423 0.3705; 0.9151 0.6356 0.6225; 0.8509 0.6184 0.8853; 0.8425 0.8752 0.1496; 0.8965 0.8844 0.3987; 0.8557 0.8826 0.6454; 0.8857 0.8630 0.8903"}}, "run_times": ["tighter r²SCAN+rVV10 relaxations of the phases in our DFT code, 7 runs (95 atoms): 61 to 307 s each on 8 vCPUs (AMD EPYC, Intel Xeon).", "one route's r²SCAN+rVV10 relaxations and elastic bands in our DFT code, with starts and steps from PET-MAD, 3 runs (95 atoms): 671 to 2,207 s each on 8 vCPUs (AMD EPYC, Intel Xeon).", "a search for paths with PET-MAD, and its r²SCAN+rVV10 saddles in our DFT code, 2 runs (95 atoms): 1,019 to 1,392 s each on 16 vCPUs (Intel Xeon).", "r²SCAN+rVV10 single points in our DFT code, with a search for lower electronic states and Bader charges (95 atoms): 1,102 s on 8 vCPUs (AMD EPYC).", "the phases, bands and saddle relaxed again in r²SCAN, in our DFT code, with steps from PET-MAD, 2 runs (95 atoms): 101 to 2,180 s each on 8 vCPUs (AMD EPYC, Intel Xeon).", "tighter r²SCAN relaxations of the phases in our DFT code, 2 runs (95 atoms): 68 to 404 s each on 8 vCPUs (AMD EPYC).", "r²SCAN single points in our DFT code, with a search for lower electronic states (95 atoms): 568 s on 8 vCPUs (AMD EPYC).", "the phases, bands and saddle relaxed again in PBEsol, in our DFT code, with steps from PET-MAD, 2 runs (95 atoms): 72 to 1,113 s each on 8 vCPUs (AMD EPYC).", "tighter PBEsol relaxations of the phases in our DFT code, 2 runs (95 atoms): 50 to 328 s each on 8 vCPUs (AMD EPYC, Intel Xeon).", "PBEsol single points in our DFT code, with a search for lower electronic states (95 atoms): 133 s on 8 vCPUs (AMD EPYC).", "the phases, bands and saddle relaxed again in LDA, in our DFT code, with steps from PET-MAD, 2 runs (95 atoms): 99 to 3,023 s each on 8 vCPUs (AMD EPYC, Intel Xeon).", "tighter LDA relaxations of the phases in our DFT code, 2 runs (95 atoms): 30 to 215 s each on 8 vCPUs (AMD EPYC, Intel Xeon).", "LDA single points in our DFT code, with a search for lower electronic states (95 atoms): 119 s on 8 vCPUs (AMD EPYC).", "HSE06 single points in our DFT code, with a search for lower electronic states (95 atoms): 8,791 s on 16 vCPUs (Intel Xeon).", "HSE06 single points in our DFT code, with a search for lower electronic states (95 atoms): 77 s on one H100.", "r²SCAN+rVV10 single points in our DFT code, with a search for lower electronic states and Berry phases (95 atoms): 3,067 s on 8 vCPUs (Intel Xeon).", "r²SCAN single points in our DFT code, with a search for lower electronic states and Berry phases (95 atoms): 1,771 s on 8 vCPUs (Intel Xeon).", "PBEsol single points in our DFT code, with a search for lower electronic states and Berry phases (95 atoms): 530 s on 8 vCPUs (AMD EPYC).", "LDA single points in our DFT code, with a search for lower electronic states and Berry phases (95 atoms): 1,165 s on 8 vCPUs (Intel Xeon)."]}